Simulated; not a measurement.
{"formula": "EuTe", "space_group": "Fm-3m", "property": "sound speeds, the Debye temperature, and rough estimates of the thermal conductivity", "method": {"name": "Christoffel's equation for sound, starting from the crystal as relaxed in r²SCAN+rVV10", "program": "dft", "run_in": "r²SCAN+rVV10", "by_quantity": ["Debye temperature, longitudinal speed of sound, transverse speed of sound: r²SCAN+rVV10, from the elastic constants"], "in_general": "The elastic constants, from strained cells in the ground state's own method, give the speeds and the Debye temperature. Cahill's model gives the conductivity of a glass, and Slack's formula a rough one for the crystal, with no scattering calculated and the anharmonicity guessed from Poisson's ratio. In our test on 51 measured crystals, with r²SCAN's elastic constants, Slack's was typically off by a factor of 2.6, either way. The ground state's own program gives the stresses. Our own scripts fit the elastic constants to them, and apply the published formulas.", "caveats": ["The ground state's runs didn't search the filling of the open d or f shell, so a state of lower energy, perhaps with a gap, may have been missed."]}, "structure": {"cell": {"a": 6.507}, "sites": [["Eu", "4a", 0, 0, 0], ["Te", "4b", 0.5, 0.5, 0.5]], "relaxed_in": "r²SCAN+rVV10", "starting_structure": "a measured one from the Crystallography Open Database"}, "values": {"longitudinal_sound_speed_of_a_polycrystal_in_km/s": 3.3, "shear_sound_speed_of_a_polycrystal_in_km/s": 1.99, "Debye_mean_of_the_sound_speeds_in_km/s": 2.13, "highest_sound_speed_in_any_direction_in_km/s": 3.92, "lowest_sound_speed_in_any_direction_in_km/s": 1.59, "acoustic_impedance_of_a_polycrystal_in_MRayl": 22.2, "Debye_temperature_from_the_elastic_constants_in_K": 195, "least_lattice_thermal_conductivity_at_300_K_by_Cahill's_model_in_W/(m_K)": 0.37, "lattice_thermal_conductivity_at_300_K_by_Slack's_formula_in_W/(m_K)": null}, "notes_on_the_results": {"notes": ["Sound, from the elastic constants by the DFT code's r²SCAN+rVV10: in a polycrystal 3.30 km/s lengthwise and 1.99 in shear, from a bulk modulus of 37.8 GPa, a shear modulus of 26.6 GPa and a density of 6.74 g/cm³. Its acoustic impedance is 22.2 MRayl.", "The three waves' speeds in km/s are 3.92, 1.59 and 1.59 along a. Over all directions they range from 1.59 to 3.92.", "Debye temperature: 195 K, from a mean speed of 2.13 km/s, which is over the single crystal's directions and weights the slowest waves most.", "Cahill's model gives 0.37 W/(m K) at 300 K for the conductivity that its lattice would have as a glass, which is roughly the least that it could have.", "In r²SCAN+rVV10 it is a metal, whose electrons carry and scatter heat, so Slack's estimate is left out."]}, "run_times": {"this_calculation": ["r²SCAN+rVV10 relaxation in a fixed cell for the elastic constants, 3 runs (2 atoms, 18×18×18 k-mesh, spin-polarised, 1 step): 16 to 49 s each on 16 vCPUs (Intel Xeon), summing to 1.9 min."]}}